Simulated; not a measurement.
{"property": "binding of a point defect to a dislocation", "host": "GaP", "host_structure": "zinc-blende", "dislocation": "Lomer edge dislocation", "burgers_vector": "1/2⟨110⟩, 3.86 Å long", "line": "⟨110⟩", "glide_plane": "{001}", "core": "Ga core", "form": "5/7 ring (rings as seen along the line)", "defect": "Ga vacancy", "series": ["Substitutes for Ga, and its vacancy, at the Lomer edge dislocation (Ga core) in GaP, by defect", "Ga vacancy at the dislocations of GaP, by dislocation"], "definition": "The defect's energy in the perfect crystal less that at its best place found at the core, each over the same cell without it, so that a positive value means attraction. The defect is defined by the atoms added and removed, and may take any shape. The main value has the Fermi level at the middle of each method's own gap, and on each side the charge that HSE06 makes stable there, among those found. The cores' own bands keep their filling.", "cell": "A periodic cell of 560 atoms, 15.4 Å long along the line, has two straight dislocations of opposite sign. Each lies 19 Å from the nearest other, and the cell was strained to cancel its mean stress, except along the line. The two cores are chemically unlike, and can carry opposite charges, which shifts each one's electrostatic potential. One dislocation takes the defect.", "method": "Plane-wave PAW DFT in our DFT code, at 0 K, with no vibrations or spin–orbit coupling. Every run has a cutoff of 330 eV (the middle of its fade, and below the program's default for many elements) and Gaussian smearing of 0.01 eV. r²SCAN relaxed the structures, at its own lattice. The values in HSE06 and a dielectric-dependent r²SCAN hybrid (10.7% exact exchange, which is 1/ε∞ in r²SCAN) are single points on those. Each supercell's energy follows our DFT code's search for lower electronic states, magnetic ones included. The reference is a perfect supercell of 576 atoms with the same length along the line. Forces are under 0.02 eV/Å, at the k-point (¼, ¼, ¼). Charged cells have Kumagai and Oba's correction, with r²SCAN's static permittivity (a mean of 11.4), and the two cells are aligned by the potential at the atoms farthest from the cores. A charge counts only where our own test finds its carriers bound to the defect, and not spread through the cell or along a core. A carrier that only a hybrid's own relaxation would trap is missed.", "search": "At the core the learned potential PET-MAD made 54 relaxations, from unlike sites and from random leaps. At each charge of the main search another learned potential relaxed 34 starts. In 124 more in all, a neighbour had filled the vacancy. DFT relaxed 32 structures: the lowest of those and some sites picked for their strain or bonding, and at other charges its own lowest and some with a bond opened. The perfect crystal was searched likewise, with 20 in DFT.", "known_errors": "This kind of calculation missed its small check against measurements. In Si, r²SCAN binds neutral O 44% and neutral B 90% more strongly than measured, and neutral Au 53% more weakly, though measurements average over sites. A weaker check of sites, mostly against images of nitride alloys, passed with 9 of 10: in eight cases in GaN, AlN and diamond (four from one experiment) r²SCAN puts the solute on the observed side of the core, as its size alone would, and in GaN it picks the dislocation that gathers more Al, but not the one that gathers more Mg. Binding energies in other hosts, and the charge levels, are unchecked. In 15 repeats, a cell with 1.8 times the atoms changed r²SCAN's binding by 0.025 eV (3%) on average, and by up to 0.08 eV (20%) for a charged dopant in GaAs. In 5, a longer line changed it by 0.016 eV (1%) on average. In 29 random cases, two searches from different seeds, one twice as wide and neither with exchanges of atoms, gave main values within 0.05 eV in 25. For a vacancy and an interstitial in SiC they differed by 0.6 and 0.7 eV (19 and 66%). In 6 cases the energy at some charge differed by over 0.1 eV, so the other charges and the levels are less sure. On 67 bindings in 14 semiconductors, r²SCAN in VASP differed by 0.024 eV (2%) on average, and at most by 0.18 eV (43%), for Cu in InP. That leaves out five in which VASP ended in another spin state, and those in which it gave no value. In 58 tests of r²SCAN, PBEsol and RPBE on small cells, these settings gave forces within 0.5% of those at 600 eV with the default cores.", "doubts": ["A charged defect's binding here includes the electrostatic potential of a charged line, which depends on the distance to the other core, and in a real crystal on its screening.", "Some of these results are doubtful; see the notes after them."], "charge": {"at_the_core": 1, "in_the_perfect_crystal": -2}, "binding_energy_eV": {"r²SCAN": 2.23, "HSE06": 2.81, "dielectric-dependent r²SCAN hybrid": 2.44}, "by_charge": {"+3": {"r²SCAN at the core": "1 P + 2 Ga at 2.17–2.54 Å from the defect's middle, 0.0 μB, but not stable while the clean core is neutral, so the core itself may hold these carriers", "r²SCAN in the perfect crystal": "1 P + 3 Ga at 2.30–2.83 Å from the defect's middle, 0.0 μB"}, "+2": {"r²SCAN at the core": "2 Ga + 1 P at 1.82–2.34 Å from the defect's middle, 1.0 μB, but not stable while the clean core is neutral, so the core itself may hold these carriers", "r²SCAN in the perfect crystal": "1 P + 3 Ga at 2.32–2.56 Å from the defect's middle, 1.0 μB"}, "+1": {"r²SCAN at the core": "2 Ga + 1 P at 1.79–2.32 Å from the defect's middle, 0.0 μB", "r²SCAN in the perfect crystal": "2 Ga + 1 P at 1.96–2.37 Å from the defect's middle, 0.0 μB", "binding_eV": {"r²SCAN": 3.04, "HSE06": 3.13}}, "0": {"r²SCAN at the core": "3 P at 1.98–2.14 Å from the defect's middle, 1.0 μB, and metastable, as freeing carriers to a band gains 0.55 eV", "r²SCAN in the perfect crystal": "3 Ga + 1 P at 1.92–2.35 Å from the defect's middle, 1.0 μB"}, "−1": {"r²SCAN at the core": "3 P at 1.93–2.13 Å from the defect's middle, 0.0 μB", "r²SCAN in the perfect crystal": "4 P at 2.20–2.24 Å from the defect's middle, 0.0 μB", "binding_eV": {"r²SCAN": 0.97}}, "−2": {"r²SCAN at the core": "4 P at 1.98–2.49 Å from the defect's middle, 1.0 μB", "r²SCAN in the perfect crystal": "4 P at 2.15–2.33 Å from the defect's middle, 1.0 μB"}, "−3": {"r²SCAN at the core": "4 P at 1.94–2.49 Å from the defect's middle, 0.0 μB", "r²SCAN in the perfect crystal": "4 P at 2.14–2.15 Å from the defect's middle, 0.0 μB"}}, "charge_levels": {"about": "Transitions between the charges that count, in eV above the perfect crystal's valence edge, so with no shallow, hydrogen-like ones. HSE06 has only the charges that r²SCAN makes stable in or near its gap, at the core or in the crystal. The core's are given only within the window in which the clean core stays neutral, as judged by the clean array's bands and by opening a bond to trap two carriers.", "r²SCAN": {"crystal's_gap": 1.85, "in_the_perfect_crystal": {"+3/+1": 0.11, "+1/−2": 0.65, "−2/−3": 0.9}, "window": [0.34, 1.14], "at_the_core": "none found", "binding_eV_with_the_Fermi_level_at_the_window's_ends": [3.04, 1.34]}, "HSE06": {"crystal's_gap": 2.23, "in_the_perfect_crystal": {"+3/+1": 0.37, "+1/−2": 1.01, "−2/−3": 1.12}, "window": [0.5, 1.59], "at_the_core": "none found", "binding_eV_with_the_Fermi_level_at_the_window's_ends": [3.13, 0.92]}}, "structures_in_r²SCAN": {"about": "Of the main states. Atoms are given in Å from the middle of the defect, with z along the line, and at the core y normal to {001}. The crystal's nearest neighbours are 2.36 Å apart.", "clean_core": {"period_ang": 3.86, "in_7.71_ang_of_line": {"rings_of_3_4_5_or_7_atoms": {"5": 4, "7": 4}, "atoms_without_their_four_usual_neighbours": {"Ga bonded to 1 Ga and 3 P": 4}}, "shortest_and_longest_bonds_ang": {"Ga–P": [2.27, 2.62], "Ga–Ga": [2.42, 2.42]}, "least_and_greatest_bond_angle_deg": [99, 133]}, "at_the_core": {"ang_from_the_core's_middle": 3.5, "side": "the extra half-plane's (compressed)", "nearest_atoms": "2 Ga + 1 P at 1.79–2.32 Å from the defect's middle", "moment_added_to_the_cell_muB": 0.0, "charge_correction_eV": 0.07, "shape": "An atom of the other element has filled the vacancy, which leaves an antisite and a vacancy of that element.", "atoms": ["Ga -1.19 -1.35 -0.06", "Ga 1.34 -1.27 -0.07", "P -0.44 1.11 1.99", "Ga -0.63 1.42 -2.25", "P -3.15 -0.05 0.01", "P 3.18 0.23 0.00", "P 0.87 2.87 2.02", "P 1.03 2.93 -1.88", "P -1.67 -2.67 1.86", "Ga -2.87 1.22 1.98", "P 1.93 -2.55 1.86", "P -1.70 -2.71 -1.92", "Ga -3.00 1.22 -1.93", "P 1.97 -2.60 -1.94", "P -0.02 0.09 3.88", "P 0.02 -0.03 -3.92", "Ga 3.05 1.61 1.92", "Ga 3.11 1.60 -1.91"]}, "in_the_perfect_crystal": {"nearest_atoms": "4 P at 2.15–2.33 Å from the defect's middle", "ang_off_its_site": 0.0, "host_atoms_that_moved_over_0.3_bonds": 0, "moment_added_to_the_cell_muB": 1.0, "charge_correction_eV": 0.26, "atoms": ["P 0.02 2.15 -0.04", "P -2.02 -0.74 -0.04", "P 1.04 -0.73 1.75", "P 1.09 -0.77 -1.91", "Ga -1.05 3.08 1.81", "Ga -3.26 -0.04 1.81", "Ga 0.06 -0.04 3.74", "Ga 3.23 -0.04 1.95", "Ga 1.11 -3.04 1.95", "Ga 2.12 3.13 0.00", "Ga -3.30 -0.04 -1.84", "Ga -2.25 -3.04 0.00", "Ga -1.06 3.13 -1.84", "Ga 1.08 -3.11 -1.89", "Ga 3.30 0.02 -1.89", "Ga -0.02 0.01 -3.82"]}}, "notes_on_the_results": {"doubts": ["So whatever happens over about 5 Å from a core may owe more to the cell than to a lone dislocation."]}, "run_times": ["r²SCAN relaxation of the host alone in the dipole's cell, with a search for lower electronic states, in our DFT code (560 atoms): 37 s on one H200.", "a search of a defect's sites and shapes, with the learned potential PET-MAD, 2 runs (560 to 576 atoms): 156 to 224 s each on 16 vCPUs (AMD EPYC).", "r²SCAN relaxation of the defect in the dipole's cell, with a search for lower electronic states, in our DFT code, 32 runs (559 atoms): 40 to 223 s each on one H100.", "relaxations with a learned potential, and not DFT, 22 runs (559 to 575 atoms): 3 to 16 s each on one shared H100.", "HSE06 single point of the defect in the dipole's cell, with a search for lower electronic states, in our DFT code, 4 runs (559 atoms): 81 to 93 s each on one H100.", "HSE06 single point of the host alone in the dipole's cell, with a search for lower electronic states, in our DFT code (560 atoms): 84 s on one H200.", "r²SCAN relaxation of carriers that the clean core traps, in the dipole's cell, with a search for lower electronic states, in our DFT code (560 atoms): 41 s on one H200.", "HSE06 single point of carriers that the clean core traps, in the dipole's cell, with a search for lower electronic states, in our DFT code (560 atoms): 81 s on one H100.", "r²SCAN relaxation of carriers that the clean core traps, in the dipole's cell, with a search for lower electronic states, in our DFT code (560 atoms): 63 s on one H100.", "dielectric-dependent r²SCAN hybrid single point of the defect in the dipole's cell, with a search for lower electronic states, in our DFT code (559 atoms): 109 s on one H100.", "dielectric-dependent r²SCAN hybrid single point of the host alone in the dipole's cell, with a search for lower electronic states, in our DFT code (560 atoms): 104 s on one H200.", "r²SCAN relaxation of the host alone in the perfect supercell, with a search for lower electronic states, in our DFT code (576 atoms): 35 s on one H200.", "r²SCAN relaxation of the defect in the perfect supercell, with a search for lower electronic states, in our DFT code, 20 runs (575 atoms): 43 to 297 s each on one H100.", "HSE06 single point of the defect in the perfect supercell, with a search for lower electronic states, in our DFT code, 4 runs (575 atoms): 87 to 102 s each on one H100.", "HSE06 single point of the host alone in the perfect supercell, with a search for lower electronic states, in our DFT code (576 atoms): 79 s on one H200.", "dielectric-dependent r²SCAN hybrid single point of the defect in the perfect supercell, with a search for lower electronic states, in our DFT code (575 atoms): 131 s on one H100.", "dielectric-dependent r²SCAN hybrid single point of the host alone in the perfect supercell, with a search for lower electronic states, in our DFT code (576 atoms): 112 s on one H200."]}